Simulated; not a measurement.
{"formula": "K2H7P3O9", "space_group": "P-1", "property": "Seebeck coefficient against doping and temperature", "of": {"carriers": "holes"}, "method": {"name": "Boltzmann equation at a constant relaxation time, on HSE06's bands with spin–orbit coupling, as our own script fitted them to its levels and r²SCAN's", "program": "The DFT code and BoltzTraP2 26.3.1", "known_error": "In our only tests with gaps over 1 eV in r²SCAN, on three oxides and TiCoSb, whose gaps reach 2.2 eV, it fell short of all 14 measured coefficients, typically by a third. Our checks add no k-points between the lines that a note describes, so a value can occasionally be off by several times what they show, above all where many bands cross near an edge, as in a supercell."}, "notes": ["Each mass is that of one parabolic band with as many holes and the same conductivity or Seebeck coefficient.", "While one sign of carrier conducts, the coefficient depends on how the relaxation time changes with energy, and not on its length. The second set of values has scattering in proportion to the density of states, which in doped crystals missed measurements by more, nearly always falling short, and sometimes had the wrong sign.", "Doping only moves the Fermi level in the static crystal's bands, which is crude at 10²¹ per cm³. Phonon drag and polarons are left out, and whether the crystal can be so doped or so heated isn't calculated.", "The remaining notes are on the crystal's structure and ground state.", "The gap in r²SCAN is typically 20 to 30% too narrow, by our tests."], "caution": "Some of these results are doubtful; see the notes after them.", "structure": {"cell": {"a": 7.601, "b": 8.504, "c": 8.984, "alpha": 78.63, "beta": 67.39, "gamma": 87.57}, "sites": [["K", "2i", 0.0871, 0.0784, 0.152], ["K", "2i", 0.1842, 0.5972, 0.0971], ["H", "2i", 0.1549, 0.5885, 0.5035], ["H", "2i", 0.202, 0.2554, 0.6355], ["H", "2i", 0.2497, 0.9146, 0.4222], ["H", "2i", 0.3531, 0.2949, 0.2503], ["H", "2i", 0.4243, 0.5186, 0.6628], ["H", "2i", 0.4293, 0.9147, 0.6239], ["H", "2i", 0.4485, 0.8228, 0.2101], ["P", "2i", 0.0337, 0.7189, 0.5158], ["P", "2i", 0.3558, 0.3658, 0.7555], ["P", "2i", 0.4398, 0.8955, 0.7785], ["O", "2i", 0.0035, 0.2406, 0.6408], ["O", "2i", 0.1338, 0.3213, 0.3228], ["O", "2i", 0.1521, 0.8601, 0.5299], ["O", "2i", 0.178, 0.3747, 0.9013], ["O", "2i", 0.2465, 0.9078, 0.9072], ["O", "2i", 0.3362, 0.264, 0.6354], ["O", "2i", 0.401, 0.9895, 0.2388], ["O", "2i", 0.4711, 0.7038, 0.2026], ["O", "2i", 0.4933, 0.2825, 0.1878]], "relaxed_in": "r²SCAN", "starting_structure": "a measured one from the Crystallography Open Database"}, "values": {"net_doping_per_cm3": [1e+18, 1e+19, 1e+20, 1e+21], "seebeck_coefficient_microvolt_per_K": {"300 K": [728, 530, 331, 132], "600 K": [784, 586, 387, 188], "900 K": [817, 618, 420, 221]}, "seebeck_coefficient_with_scattering_by_density_of_states_microvolt_per_K": {"300 K": [710, 512, 313, 107], "600 K": [762, 564, 365, 164], "900 K": [798, 600, 401, 202]}, "seebeck_coefficient_by_axis_microvolt_per_K": {"best conducting": {"300 K": [718, 520, 321, 117], "600 K": [765, 567, 368, 167], "900 K": [796, 597, 399, 198]}, "second": {"300 K": [774, 576, 378, 186], "600 K": [826, 628, 430, 230], "900 K": [849, 651, 452, 252]}, "third": {"300 K": [770, 572, 376, 198], "600 K": [853, 655, 457, 260], "900 K": [884, 685, 487, 288]}}, "conductivity_over_relaxation_time_1e18_per_ohm_m_s": {"300 K": [0.0041, 0.041, 0.41, 3.4], "600 K": [0.0021, 0.021, 0.21, 1.9], "900 K": [0.0013, 0.013, 0.13, 1.2]}, "conductivity_over_relaxation_time_by_axis_1e18_per_ohm_m_s": {"best conducting": {"300 K": [0.01, 0.1, 0.99, 7.9], "600 K": [0.0047, 0.046, 0.46, 3.9], "900 K": [0.0027, 0.027, 0.26, 2.3]}, "second": {"300 K": [0.0018, 0.018, 0.18, 1.7], "600 K": [0.0013, 0.013, 0.13, 1.3], "900 K": [0.001, 0.01, 0.1, 0.96]}, "third": {"300 K": [0.00049, 0.0049, 0.048, 0.44], "600 K": [0.00041, 0.0041, 0.041, 0.4], "900 K": [0.00036, 0.0036, 0.036, 0.35]}}, "fermi_level_below_the_valence_band_top_eV": {"300 K": [-0.18, -0.12, -0.06, 0.01], "600 K": [-0.4, -0.28, -0.16, -0.04], "900 K": [-0.65, -0.47, -0.29, -0.1]}, "conductivity_mass_in_electron_masses": {"300 K": [6.8, 6.8, 7.0, 8.4], "600 K": [13, 13, 13, 15], "900 K": [21, 21, 21, 23]}, "seebeck_mass_in_electron_masses": {"300 K": [6.2, 6.2, 6.1, 5.1], "600 K": [4.7, 4.7, 4.7, 4.3], "900 K": [4.1, 4.1, 4.1, 3.8]}, "highest_power_factor_over_relaxation_time_1e10_W_per_m_K2_s": {"300 K": 6.9, "600 K": 6.6, "900 K": 5.9}, "doping_at_that_power_factor_per_cm3": {"300 K": 5e+20, "600 K": 9e+20, "900 K": 1e+21}, "seebeck_coefficient_at_that_power_factor_microvolt_per_K": {"300 K": 192, "600 K": 198, "900 K": 221}, "gap_of_these_bands_eV": 8.34}, "ground_state": {"method": "r²SCAN", "program": "dft", "energy_above_hull_meV_per_atom": 18, "magnetic_order": "none"}, "notes_on_the_results": {"notes": ["The holes are so heavy that they may hop rather than move in bands, which the calculation assumes.", "The bands are r²SCAN's, corrected by a fit to HSE06's own levels at 48 k-points. Near the edges the fit misses a point that is left out of it by about 8 meV, on average.", "The bands have a gap of 8.34 eV, against a gap of 7.29 eV in r²SCAN with spin–orbit coupling.", "Within 0.3 eV of their top, the valence bands have maxima at Γ (one valley), at the zone-boundary point k = (0, 0.5, 0) (one valley, 0.04 eV lower), at the zone-boundary point k = (0.5, −0.5, 0) (one valley, 0.08 eV lower), at the zone-boundary point k = (0, 0.5, 0.5) (one valley, 0.10 eV lower) and further off at other points. Here k is in the reciprocal axes of the conventional cell. Valleys with a barrier of under 15 meV between them count as one. Where two bands cross, the interpolation can make the crossing look like a valley.", "The sums count the calculated bands' states within 1.2 eV of the band edges, with BoltzTraP2's limit on the Fermi function's argument (fd._FD_XMAX) set to 60. For the second set, our script finds the mean squared velocity at each energy in bins of 0.005 meV, on up to eight randomly shifted k-meshes.", "BoltzTraP2 interpolated the bands from 459 k-points that symmetry leaves distinct, and misses further points near the edges by about 1 meV. The crystal's lattice planes lie up to 8.3 Å apart, so each k-point near a band edge was put on a line of 16 across the zone, at right angles to those planes. As a check, the sums were repeated with lines of half as many, and with a Fourier series that is smoother from one line to the next, each time with other random shifts. That changes the given tables of Seebeck coefficients and conductivities by 4% or less, with a coefficient's size taken as at least 86 μV/K and at most 500.", "The values without an axis are for grains of all orientations side by side. In so low a symmetry the axes are the conductivity's principal ones, which are found anew at each doping and temperature. It can conduct under 5% as well along the third as it does at best, so the coefficient there is of little use.", "The highest power factor is sought among the dopings of 10¹⁷ to 10²¹ per cm³ that give the coefficient the carriers' own sign, and leave the Fermi level within 0.5 eV of the gap. At 900 K it is still rising at one of those limits."]}, "run_times": {"this_property": ["r²SCAN+SOC single point with band energies, 5 runs (42 atoms, 3×3×3 k-mesh): from 31 s (bands at 42 k-points) to 3.0 min (bands at 51 k-points) on 16 vCPUs, summing to 6.8 min.", "Gaussian-process model of a hybrid's correction to the bands, 4 runs: 1 to 2 s each on 4 vCPUs (AMD EPYC), summing to 5 s.", "HSE06+SOC single point with band energies, 4 runs (42 atoms, 8 k-points, light settings): from 1.8 min (bands at 9 k-points) to 3.1 min (bands at 12 k-points) on 32 vCPUs (Intel Xeon), summing to 9.5 min.", "r²SCAN+SOC single point with band energies, 4 runs (42 atoms, 3×3×3 k-mesh): from 1.7 min (bands at 78 k-points) to 3.9 min (bands at 79 k-points) on 16 vCPUs (Intel Xeon), summing to 11 min.", "BoltzTraP2, band interpolation and Boltzmann transport, 3 runs (42 atoms, 29 bands): from 35 s (231 irreducible k-points) to 39 s (459 irreducible k-points) on 4 vCPUs (AMD EPYC), summing to 1.8 min.", "BoltzTraP2, band interpolation and search for valleys (42 atoms, 29 bands, 151 irreducible k-points): 2 s on 4 vCPUs (AMD EPYC).", "Together these used 10 vCPU-hours."]}}